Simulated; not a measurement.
{"formula": "BaAg2SiTe2Se2", "space_group": "C2", "property": "electronic permittivity and Born charges", "method": {"name": "HSE06 perturbation theory, with the ions held, on the structure from r²SCAN+rVV10", "program": "dft", "known_error": "In our tests of HSE06 on 19 crystals without moments, the electronic permittivity was typically 2% from the measured one, and at worst 35% too low."}, "notes": ["The indices and the reflectance, at normal incidence, hold well below the gap and above the vibrations, and the polarisability is by Clausius and Mossotti's relation. A single permittivity is a mean over directions, and the single index and the reflectance follow from the mean electronic permittivity. The principal indices are listed lowest first, and the birefringence is their spread.", "Tensors have x along a and y in the plane of a and b, and a Born tensor is that of the atom at its site's listed position, with a row for each direction of the field. An element's sites are numbered in the structure's order.", "The structure's stability wasn't tested in HSE06.", "The values leave out spin–orbit coupling.", "The remaining notes are on the crystal's structure and ground state.", "r²SCAN+rVV10 puts Cu's and Ag's filled d levels too high, so such a compound's gap is typically 0.6 to 1.1 eV too narrow, and can close."], "caution": "Some of these results are doubtful; see the notes after them.", "values": {"electronic_permittivity": 7.14, "refractive_index": 2.67, "principal_refractive_indices": [2.562, 2.648, 2.802], "birefringence": 0.24, "reflectance_below_the_gap": 0.207, "electronic_polarisability_Å3_per_formula_unit": 36.5, "electronic_permittivity_tensor": [[7.24, 0, -0.37], [0, 6.56, 0], [-0.37, 0, 7.63]], "born_charges_e": [{"site": "Ag1", "mean": 1.42, "tensor": [[1.64, 0, -0.25], [0, 1.16, 0], [-0.12, 0, 1.47]]}, {"site": "Ag2", "mean": 0.95, "tensor": [[1.01, 0, 0.22], [0, 0.34, 0], [0.02, 0, 1.48]]}, {"site": "Ba", "mean": 2.78, "tensor": [[2.63, 0, 0.23], [0, 2.98, 0], [0.18, 0, 2.71]]}, {"site": "Si", "mean": 2.51, "tensor": [[2.36, 0, -0.29], [0, 2.59, 0], [-0.35, 0, 2.57]]}, {"site": "Te", "mean": -1.68, "tensor": [[-1.27, -0.15, 0.15], [-0.18, -1.55, -0.05], [-0.02, 0.05, -2.21]]}, {"site": "Se", "mean": -2.15, "tensor": [[-2.56, 0.32, -0.1], [0.35, -2.0, 0.26], [0.15, 0.14, -1.9]]}]}, "structure": {"cell": {"a": 10.027, "b": 8.425, "c": 7.299, "beta": 132.49}, "sites": [["Ag", "2a", 0, 0, 0], ["Ag", "2a", 0, 0.3561, 0], ["Ba", "2b", 0, 0.6536, 0.5], ["Si", "2b", 0, 0.1374, 0.5], ["Te", "4c", 0.2028, 0.3061, 0.8869], ["Se", "4c", 0.1829, -0.0114, 0.4885]], "relaxed_in": "r²SCAN+rVV10", "starting_structure": "a calculated one from the Open Quantum Materials Database"}, "ground_state": {"method": "r²SCAN+rVV10", "program": "dft", "energy_above_hull_meV_per_atom": 39, "magnetic_order": "none"}, "notes_on_the_results": {"notes": ["Those differ slightly, which adds to the error of any difference between the runs, and can by itself fail a check.", "The field's first k-mesh was too coarse, so HSE06's response is from a finer one.", "Where the gap without exact exchange is narrow or closed, as it is here, HSE06's electronic permittivity can be far off."]}, "run_times": {"this_property": ["HSE06 single point (8 atoms, 36 k-points): 29 s on 16 vCPUs (Intel Xeon).", "HSE06 DFPT permittivity and Born charges with their ground state (8 atoms, 36 k-points): 45 min on 16 vCPUs (Intel Xeon).", "HSE06 DFPT permittivity and Born charges with their ground state (8 atoms, 128 k-points, further k-points of its own for the field's response): 7.8 min on 32 vCPUs (Intel Xeon).", "Together these used 16 vCPU-hours."]}}